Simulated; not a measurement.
{"formula": "Sc6MgAl2", "space_group": "P4_2/mnm", "property": "relaxed structure and formation energy", "method": {"name": "r²SCAN", "program": "dft", "known_error": "On alloys and other crystals with few anions or none in our tests, it missed measured formation enthalpies by 0.05 eV per atom and volumes by 1.5% on average. Its competing phases and elements may have used any of our builds. Put on one zero, their energies agreed within 0.13 meV per atom in nine of ten, but about one magnetic run in fifty ended in another state."}, "notes": ["A learned potential took the relaxation's first steps, and DFT finished it. No distortion of lower symmetry was looked for, except any that an order of spins or orbitals brings, so the crystal may be unstable against one.", "The hull is built from a list of measured and predicted phases of these elements, in the same method. Most of those were relaxed by a learned potential and then loosely by DFT, which in a few left the potential's cell as it was.", "In our tests the cohesive energies of 22 transition metals missed by 0.4 eV per atom on average, and a compound carries its elements' errors in proportion.", "The states at the Fermi level are averaged over about 0.1 eV.", "A label such as Sc1 counts that element's sites, in the structure's order.", "The formation energy is relative to hcp Sc (ferromagnetic in r²SCAN, unlike the real metal; the moments lower that metal by about 40 meV per Sc atom), hcp Mg and fcc Al.", "Our list of phases has no other structure of this formula, so none was compared."], "caution": "Some of these results are doubtful; see the notes after them.", "structure": {"cell": {"a": 9.334, "c": 4.544}, "sites": [["Sc", "4f", 0.3482, 0.3482, 0], ["Sc", "8i", 0.0026, 0.3261, 0], ["Mg", "2a", 0, 0, 0], ["Al", "4g", 0.3216, 0.6784, 0]], "relaxed_in": "r²SCAN", "before_relaxation": {"source": "a calculated one from the Alexandria database", "space_group": "P4_2/mnm", "cell": {"a": 9.315, "c": 4.543}, "sites": [["Sc", "4f", 0.3497, 0.3497, 0], ["Sc", "8i", 0.0034, 0.3267, 0], ["Mg", "2a", 0, 0, 0], ["Al", "4g", 0.321, 0.679, 0]]}}, "values": {"formation_energy_eV_per_atom": -0.182, "energy_above_hull_meV_per_atom": 86, "cohesive_energy_eV_per_atom": 3.85, "band_gap_eV": 0.0, "states_at_fermi_level_per_eV_per_atom": 0.81, "unenhanced_sommerfeld_coefficient_mJ_per_K2_per_mol_of_atoms": 1.92, "density_g_per_cm3": 2.92, "volume_Å3_per_atom": 21.99, "magnetic_order": "ferromagnetic", "kind_of_order_is_decided_in_this_method": true, "net_moment_μB_per_formula_unit": 2.64, "dimensions_of_bonding": 3, "is_polar": false, "nearest_neighbours_Å": {"Sc–Al": 3.03, "Sc–Mg": 3.03}, "neighbours": {"Sc1": "2 Mg at 3.03 Å, 4 Al (2 at 3.09 and 2 at 3.19 Å) and 6 Sc (4 at 3.14 and 2 at 3.23 Å) [cuboctahedron]", "Sc2": "3 Al (1 at 3.03 and 2 at 3.12 Å), 1 Mg at 3.04 Å and 8 Sc (2 at 3.14, 5 at 3.23 and 1 at 3.25 Å) [cuboctahedron]", "Mg": "8 Sc (4 at 3.03 and 4 at 3.04 Å) and 4 Al at 3.27 Å [cuboctahedron]", "Al": "10 Sc at 3.03 to 3.19 Å and 2 Mg at 3.27 Å [cuboctahedron]"}, "lowest_mixture_of_other_formulas": [{"formula": "Sc3Al", "space_group": "P6_3/mmc", "share_of_atoms": 0.667, "formation_energy_eV_per_atom": -0.295, "structure_is_from": "the Materials Project"}, {"formula": "Sc2MgAl", "space_group": "Fm-3m", "share_of_atoms": 0.222, "formation_energy_eV_per_atom": -0.3, "structure_is_from": "the Materials Project"}, {"formula": "ScMg", "space_group": "Pm-3m", "share_of_atoms": 0.111, "formation_energy_eV_per_atom": -0.039, "structure_is_from": "the Materials Project"}], "energy_above_that_mixture_meV_per_atom": 86}, "notes_on_the_results": {"notes": ["DFT often gives a metal weak moments that the real one lacks, so this one's may not be real."]}, "run_times": {"relaxation_and_ground_state": ["The learned potential PET-MAD, first guess at the structure, which DFT may not use (18 atoms): 11 s on 4 vCPUs (Intel Xeon).", "r²SCAN single point, 5 runs (18 atoms): from 14 s (80 k-points, light settings) to 28 s (90 k-points, spin-polarised, light settings) on 4 vCPUs (AMD EPYC), summing to 1.9 min.", "r²SCAN single point, 14 runs (spin-polarised): from 15 s (18 atoms, 80 k-points, light settings) to 1.9 min (18 atoms, 216 k-points) on 16 vCPUs, summing to 7.5 min.", "r²SCAN relaxation, 8 runs (spin-polarised): from 26 s (18 atoms, 90 k-points, 5 steps) to 98 s (36 atoms, 54 k-points, 5 steps) on 16 vCPUs, summing to 8.5 min.", "r²SCAN single point (18 atoms, 80 k-points, spin-polarised, light settings): 2.9 min on 16 vCPUs (Intel Xeon).", "r²SCAN single point with band energies (18 atoms, 216 k-points, bands at 84 k-points, spin-polarised): 42 s on 16 vCPUs (AMD EPYC).", "Together these used 5.4 vCPU-hours."]}}